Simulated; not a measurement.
{"formula": "Tl2CeCu2Se4", "space_group": "C2/m", "property": "electric field gradients and quadrupole couplings", "method": {"name": "r²SCAN+rVV10", "program": "dft", "known_error": "In our tests on 74 crystals, 83 quadrupole couplings of various elements lay typically 10% from the measured ones, and within 25% four times in five, though small ones can be far off."}, "notes": ["The gradients are for atoms at rest. Vzz is the tensor's principal value of largest size. A coupling is the size of eQVzz/h, for the isotope's tabulated quadrupole moment Q (Stone, IAEA, INDC(NDS)-0833, 2021). A site's number counts its element's sites in the structure's order.", "Spin–orbit coupling is left out, which can move the gradients at and beside Tl and Ce. In our tests it moved some heavy elements' by next to nothing, and Bi's in Bi₂Se₃ by over half.", "We haven't compared a gradient at Tl with measurement, so the known error doesn't cover it.", "The remaining notes are on the crystal's structure and ground state.", "r²SCAN leaves the 4f electron of trivalent Ce at the Fermi level, which can make an insulator a metal. A partly filled 4f shell has several states in r²SCAN, and a calculation can end in one that is up to 0.1 eV per atom above the lowest.", "r²SCAN+rVV10 puts Cu's and Ag's filled d levels too high, so such a compound's gap is typically 0.6 to 1.1 eV too narrow, and can close.", "With spin–orbit coupling a gap in r²SCAN+rVV10 is usually too narrow, so it needn't be nearer the real one than the gap without."], "caution": "The crystal's structure or ground state is in some doubt; see the notes after the results.", "values": {"sites": {"Tl": {"Vzz_1e21_V_per_m2": -2.51, "asymmetry": 0.01}, "Ce": {"Vzz_1e21_V_per_m2": null}, "Cu": {"Vzz_1e21_V_per_m2": 0.98, "asymmetry": 0.71, "Vzz_axis": "at 17° to its shortest bond (to Se)", "isotope": "63Cu", "quadrupole_coupling_size_MHz": 5.23, "highest_NQR_line_MHz": 2.82}, "Se1": {"Vzz_1e21_V_per_m2": -8.74, "asymmetry": 0.19}, "Se2": {"Vzz_1e21_V_per_m2": 7.83, "asymmetry": 0.14}}}, "structure": {"cell": {"a": 14.756, "b": 4.064, "c": 7.856, "beta": 109.3}, "sites": [["Tl", "4i", 0.1383, 0, 0.5672], ["Ce", "2a", 0, 0, 0], ["Cu", "4i", 0.3168, 0, 0.0096], ["Se", "4i", 0.2022, 0, 0.1808], ["Se", "4i", 0.4756, 0, 0.238]], "relaxed_in": "r²SCAN+rVV10", "starting_structure": "a calculated one from the Alexandria database"}, "ground_state": {"method": "r²SCAN+rVV10", "program": "dft", "energy_above_hull_meV_per_atom": 0, "magnetic_order": "none"}, "notes_on_the_results": {"notes": ["In 10²¹ V/m², Vzz comes out as +5.33 (asymmetry 0.60) at Ce. That isn't given as a value, since the f shell may be partly filled, and this calculation can't be relied on for which of its orbitals are filled.", "By Löwdin's projections, Cu's d orbitals hold 9.77 electrons, and dxy + dx²−y² − (dxz + dyz)/2 − dz² is +0.03, with z along the axis of Vzz. These counts move charge from anions to cations, so they compare only between sites with like neighbours, and to about 0.03 electron. A positive imbalance makes Vzz more positive, but uneven p orbitals, which aren't counted, often outweigh it.", "The remaining notes are on the crystal's structure and ground state.", "Its Ce comes out tetravalent, with no moment, which is doubtful in a compound without N, O, F or Cl: in our tests Ce was trivalent in all 30 such compounds that had a gap and a measured structure, though most of their formulas ask for that. So the real crystal, if it exists, may have moments on Ce, and then a narrower gap or none, whatever the method's usual error."]}, "run_times": {"this_property": ["r²SCAN+rVV10 single point with electric field gradients (9 atoms, 200 k-points): 30 s on 16 vCPUs (Intel Xeon).", "r²SCAN+rVV10 single point (9 atoms, 200 k-points): 26 s on 16 vCPUs (Intel Xeon).", "Together these used 15 vCPU-minutes."]}}